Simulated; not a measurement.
{"formula": "BiNpF", "space_group": "C2/m", "property": "relaxed structure and formation energy", "method": {"name": "r²SCAN", "program": "dft", "known_error": "On compounds of Pa to Cm in our tests, with or without rVV10, it missed over 50 measured formation enthalpies by 0.07 to 0.08 eV per atom and 147 volumes by 2.2% on average."}, "notes": ["A learned potential took the relaxation's first steps, and DFT finished it. No distortion of lower symmetry was looked for, except any that an order of spins or orbitals brings, so the crystal may be unstable against one.", "The values with spin–orbit coupling rest on a further run, with no atom moved and the spins started along c. All the others leave it out. With Pa to Cm we haven't tested the coupling's effect on the formation energy against measurement, and it can differ much between functionals and between programs.", "The hull is built from a list of measured and predicted phases of these elements, in the same method. Most of those were relaxed by a learned potential and then loosely by DFT, which in a few left the potential's cell as it was.", "In our tests the cohesive energies of Th to Cm missed by up to 1 eV per atom.", "Without spin–orbit coupling, which lowers free atoms of Tl, Pb, Bi and Po, the cohesive energy is too high.", "The formation energy is relative to rhombohedral Bi, α-Np and F₂ molecules.", "Our list of phases has no other structure of this formula, so none was compared.", "A partly filled 5f shell has several states in r²SCAN, and a calculation can end in one that is up to 0.1 eV per atom above the lowest, with another gap and another ranking of the magnetic orders. In our tests, r²SCAN's volumes for metals with moments on uranium, plutonium or americium ran from 6% too small to 15% too large.", "The moments on neptunium are the spins alone, without the orbital moment, which opposes the spin and is usually as large or larger. The real moments on neptunium, and their order, may be quite different, and in many such metals they vanish.", "Neptunium has no stable isotope, so this crystal is radioactive.", "Without a U, r²SCAN can turn an insulating oxide or halide with moments into a metal.", "r²SCAN can give a metal moments that are too large, or that the real one lacks, and can choose the wrong order."], "caution": "Some of these results are doubtful; see the notes after them.", "values": {"formation_energy_eV_per_atom": -2.03, "energy_above_hull_meV_per_atom": 169, "cohesive_energy_eV_per_atom": 4.54, "band_gap_eV": 0.0, "states_at_fermi_level_per_eV_per_atom": 0.03, "unenhanced_sommerfeld_coefficient_mJ_per_K2_per_mol_of_atoms": 0.08, "density_g_per_cm3": 10.21, "volume_Å3_per_atom": 25.21, "magnetic_order": "antiferromagnetic", "kind_of_order_is_decided_in_this_method": true, "net_moment_μB_per_formula_unit": 0.0, "formation_energy_with_spin_orbit_eV_per_atom": -1.942, "band_gap_with_spin_orbit_eV": 0.0, "states_at_fermi_level_with_spin_orbit_per_eV_per_atom": 0.06, "dimensions_of_bonding": 3, "is_polar": false, "nearest_neighbours_Å": {"Np–F": 2.41, "Bi–F": 3.01}, "neighbours": {"Bi": "2 F at 3.01 and 3.41 Å, 1 Bi at 3.02 Å and 6 Np (2 at 3.42, 2 at 3.48 and 2 at 3.54 Å) [2 more F at 3.81 Å]", "Np": "3 F (1 at 2.41 and 2 at 2.45 Å) and 6 Bi (2 at 3.42, 2 at 3.48 and 2 at 3.54 Å)", "F": "3 Np (1 at 2.41 and 2 at 2.45 Å) and 2 Bi at 3.01 and 3.41 Å"}, "shortest_distances_of_other_pairs_Å": {"Np–Np": 3.79}, "lowest_mixture_of_other_formulas": [{"formula": "NpF3", "space_group": "P6_3cm", "share_of_atoms": 0.444, "formation_energy_eV_per_atom": -4.219, "structure_is_by_analogy": true}, {"formula": "NpBi2", "space_group": "Cmcm", "share_of_atoms": 0.333, "formation_energy_eV_per_atom": -0.511, "structure_is_from": "Alexandria"}, {"formula": "NpBi", "space_group": "Fm-3m", "share_of_atoms": 0.222, "formation_energy_eV_per_atom": -0.691, "structure_is_from": "the Materials Project"}], "energy_above_that_mixture_meV_per_atom": 169}, "structure": {"cell": {"a": 14.247, "b": 4.189, "c": 5.496, "beta": 112.76}, "sites": [["Bi", "4i", 0.0863, 0, 0.4053], ["Np", "4i", 0.3812, 0, 0.076], ["F", "4i", 0.2119, 0, 0.0737]], "relaxed_in": "r²SCAN", "before_relaxation": {"source": "a calculated one from the Alexandria database", "left_out_as_compressed": true, "compared_with": "the relaxed cell, which is over 3% larger"}}, "notes_on_the_results": {"notes": ["The states at the Fermi level are averaged over about 0.1 eV. Its bands overlap so little that this average may be what gives it most of them, so they and the Sommerfeld coefficient are only rough.", "The crystal's relaxation moved far from the starting structure.", "Through its 3 F, Np shares edges with 2 Np, and corners with 2 Np (Np–F–Np 118°). That count leaves out Bi.", "In its magnetic order, a distortion strains the crystal by up to 2.0% and shifts atoms by up to 0.06 Å, which is averaged out in the structure that is given.", "Any gap is under 0.05 eV, as the valence and conduction bands touch or nearly do. They are at most 0.02 eV apart. DFT can miss strong correlation in the 5f bands of neptunium, so the real states at the Fermi level may be quite different.", "With spin–orbit coupling it has no gap, as the valence and conduction bands overlap by at least 0.02 eV."]}, "run_times": {"relaxation_and_ground_state": ["The learned potential PET-OMat, first guess at the structure, which DFT may not use (6 atoms): 10 s on 4 vCPUs (AMD EPYC).", "r²SCAN single point, 8 runs (6 atoms): from 77 s (75 k-points, spin-polarised) to 8.1 min (320 k-points, spin-polarised, light settings) on 4 vCPUs (Intel Xeon), summing to 30 min.", "r²SCAN single point, 52 runs (spin-polarised): from 26 s (6 atoms, 576 k-points) to 12 min (12 atoms, 192 k-points, light settings) on 16 vCPUs, summing to 2.7 h.", "r²SCAN relaxation, 14 runs (spin-polarised): from 62 s (12 atoms, 135 k-points, 2 steps) to 52 min (12 atoms, 144 k-points, 27 steps) on 16 vCPUs (Intel Xeon), summing to 2.4 h.", "r²SCAN relaxation, 2 runs (12 atoms, spin-polarised): 22 min (140 k-points, 13 steps) and 34 min (150 k-points, 17 steps) on 32 vCPUs (Intel Xeon).", "r²SCAN relaxation, with its SCF unconverged, 4 runs (12 atoms, spin-polarised): from 3.6 min (150 k-points) to 17 min (160 k-points, 5 steps) on 16 vCPUs (Intel Xeon), summing to 37 min.", "r²SCAN relaxation, unconverged (12 atoms, 140 k-points, spin-polarised, 30 steps): 2.4 h on 16 vCPUs (Intel Xeon).", "r²SCAN relaxation, unconverged (12 atoms, 160 k-points, spin-polarised, 30 steps): 1.9 h on 32 vCPUs (Intel Xeon).", "r²SCAN single point with band energies, 2 runs (12 atoms, 288 k-points, spin-polarised): 9.9 min (bands at 427 k-points) and 10 min (bands at 45 k-points) on 16 vCPUs (Intel Xeon).", "r²SCAN single point with density of states (12 atoms, 72 k-points, 576-point k-mesh for the density of states, spin-polarised): 3.1 min on 16 vCPUs (Intel Xeon).", "r²SCAN+SOC single point with density of states (12 atoms, 72 k-points, 576-point k-mesh for the density of states): 58 min on 16 vCPUs (Intel Xeon).", "r²SCAN+SOC single point with band energies (12 atoms, 72 k-points, bands at 13 k-points): 39 min on 16 vCPUs (Intel Xeon).", "Together these used 258 vCPU-hours."]}}